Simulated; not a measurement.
{"formula": "IrSe2", "space_group": "Pnma", "property": "a U for most anions' p and metals' d shells, and the gap", "method": {"name": "ACBN0, starting from the crystal as relaxed in r²SCAN", "program": "Octopus 16.4; Quantum ESPRESSO 7.5", "run_in": "PBEsol+U by ACBN0", "as_run": ["Octopus calculated a U, less its J, for each shell below, from its own orbitals and occupations by ACBN0, self-consistently in PBEsol, without spin or spin–orbit coupling and with no atom moved."], "by_quantity": ["band gap: PBEsol with ACBN0's U's"], "in_general": "ACBN0 gives most anions' p shells and most metals' filled or filling d shells a U, from their Hartree–Fock energy, self-consistently in PBEsol without spin–orbit coupling. Its orbitals aren't orthogonalised, which can change gaps by 1 eV. A magnet starts from its ground state's order, and its orbitals' states aren't searched. On 67 crystals, four magnetic, our tests missed measured gaps by 0.5 eV on average, and by up to 2.4. Octopus calculates the U's and the bands, and Quantum ESPRESSO checks the gap with the same U's. Our own scripts read the gaps from them."}, "notes": ["Octopus calculated a U, less its J, for each shell below, from its own orbitals and occupations by ACBN0, self-consistently in PBEsol, without spin or spin–orbit coupling and with no atom moved.", "The band edges were sought on the k-mesh, and at the ground state's own edges and nearest valleys.", "The pseudopotential of Ir was made with PBE."], "structure": {"cell": {"a": 21.147, "b": 3.762, "c": 5.98}, "sites": [["Ir", "4c", 0.0764, 0.25, 0.0692], ["Ir", "4c", 0.3048, 0.25, 0.057], ["Se", "4c", 0.1223, 0.25, 0.4501], ["Se", "4c", 0.2617, 0.25, 0.6814], ["Se", "4c", 0.3614, 0.25, 0.4264], ["Se", "4c", 0.491, 0.25, 0.7236]], "relaxed_in": "r²SCAN", "starting_structure": "a measured one from the Crystallography Open Database"}, "values": {"band_gap_by_ACBN0_in_eV": 0.18, "mean_U_of_the_most_electronegative_anion's_p_shell_by_ACBN0_in_eV": 2.9}, "notes_on_the_results": {"notes": ["Hubbard U: Ir1 5d 2.92, Ir2 5d 3.03, Se1 4p 2.47, Se2 4p 3.63, Se3 4p 3.37 and Se4 4p 2.06 eV. No other shell gets one. A state counts towards a U by its share on that shell, so the U is smaller, often by half, where the shell's band mixes with another.", "Band gap: those U's give 0.18 eV (Quantum ESPRESSO, which checks it, gives 0.18 eV). It is indirect, and the least direct one is 0.58 eV. In plain PBEsol, on the same structure, there is no gap."]}, "run_times": {"this_calculation": ["Octopus, PBEsol ACBN0 self-consistent DFT+U ground state with a second run without U (24 atoms, 32 k-points, 22×36×124 real-space grid): 5.4 h on 60 vCPUs (Intel Xeon)."]}}